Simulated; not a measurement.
{"formula": "YSbO4", "space_group": "C2/c", "property": "dielectric response", "method": {"name": "r²SCAN perturbation theory, at 0 K", "program": "dft", "known_error": "In our tests against measurements, in r²SCAN, electronic permittivities of main-group and closed-shell compounds were typically 4% too high (65 crystals), and static ones under 20 were 4% off (85, mostly measured at room temperature)."}, "notes": ["The indices and the reflectance, at normal incidence, hold well below the gap and above the vibrations, and the polarisability is by Clausius and Mossotti's relation. A single permittivity is a mean over directions, and the single index and the reflectance follow from the mean electronic permittivity. The principal indices are listed lowest first, and the birefringence is their spread.", "Tensors have x along a and y in the plane of a and b, and a Born tensor is that of the atom at its site's listed position, with a row for each direction of the field. An element's sites are numbered in the structure's order.", "The listed frequencies are harmonic, at Γ and transverse, with each degenerate set given once. Stability away from Γ wasn't calculated.", "The values leave out spin–orbit coupling.", "The remaining notes are on the crystal's structure and ground state.", "The gap in r²SCAN is typically 20 to 30% too narrow, by our tests."], "caution": "The crystal's structure or ground state is in some doubt; see the notes after the results.", "structure": {"cell": {"a": 6.941, "b": 10.93, "c": 5.039, "beta": 128.88}, "sites": [["Y", "4e", 0, 0.1414, 0.25], ["Sb", "4e", 0, 0.593, 0.25], ["O", "8f", 0.1591, 0.2901, 0.6628], ["O", "8f", 0.2316, 0.4682, 0.2291]], "relaxed_in": "r²SCAN", "starting_structure": "a calculated one from the Open Quantum Materials Database"}, "values": {"static_permittivity": 13.5, "electronic_permittivity": 4.04, "ionic_permittivity": 9.5, "refractive_index": 2.01, "principal_refractive_indices": [1.975, 1.991, 2.066], "birefringence": 0.091, "reflectance_below_the_gap": 0.113, "electronic_polarisability_Å3_per_formula_unit": 8.95, "static_permittivity_tensor": [[15.7, 0, -1.0], [0, 11.9, 0], [-1.0, 0, 13.1]], "electronic_permittivity_tensor": [[4.19, 0, -0.15], [0, 3.96, 0], [-0.15, 0, 3.98]], "born_charges_e": [{"site": "Y", "mean": 3.94, "tensor": [[4.18, 0, 0.35], [0, 3.67, 0], [0.53, 0, 3.98]]}, {"site": "Sb", "mean": 4.65, "tensor": [[4.82, 0, -0.64], [0, 4.75, 0], [-0.89, 0, 4.38]]}, {"site": "O1", "mean": -2.14, "tensor": [[-2.52, 0.24, 0.13], [0.38, -2.19, -0.46], [0.07, -0.37, -1.7]]}, {"site": "O2", "mean": -2.16, "tensor": [[-1.98, 0.17, 0.02], [0.26, -2.03, 0.02], [0.12, -0.12, -2.48]]}], "infrared_active_frequencies_cm-1": [175, 180, 194, 228, 263, 289, 311, 385, 413, 413, 531, 557, 634, 658, 708], "permittivity_that_each_adds": [1.9, 0.48, 0.25, 2.15, 0.52, 0.57, 0.53, 0.94, 0.13, 0.96, 0.61, 0.0, 0.07, 0.32, 0.07], "other_optical_frequencies_cm-1": [133, 139, 169, 218, 226, 247, 269, 329, 331, 361, 361, 425, 493, 510, 605, 664, 699, 744], "highest_polar_longitudinal_frequency_cm-1": 765}, "ground_state": {"method": "r²SCAN", "program": "dft", "energy_above_hull_meV_per_atom": 41, "magnetic_order": "none"}, "notes_on_the_results": {"notes": ["Of the 9.50 that the ions add to the mean permittivity, 2.15 comes from the vibration at 228 cm⁻¹ (kinetic energy 60% O and 37% Y), 1.90 from that at 175 cm⁻¹ (68% O and 29% Y) and 0.96 from that at 413 cm⁻¹ (87% O and 13% Sb). The polar vibrations' mean frequency, weighted by what each adds and taken over inverse squares, is 244 cm⁻¹.", "The lowest optical vibration's kinetic energy is 52% Y and 41% Sb, and the highest one's 95% O.", "The structure's symmetry forbids piezoelectricity.", "The remaining notes are on the crystal's structure and ground state.", "The crystal lies 41 meV per atom above another structure of this formula, one from the Materials Project in space group P-1."]}, "run_times": {"this_property": ["r²SCAN DFPT Γ-point phonons, permittivity and Born charges with their ground state (12 atoms, 75 k-points, further k-points of its own for the field's response): 33 s on 16 vCPUs (Intel Xeon)."]}}